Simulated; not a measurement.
{"step": "SiICH3* → CH3* + SiI*", "face": "Mo₅Si₃(110)", "about": "Part of a network of reactions for the thermal atomic layer deposition of Mo5Si3 on itself. The slab was cut from the crystal at rev-vdW-DF2's lattice (a = 9.661, c = 4.905 Å), and is 6.8 Å thick, with its lowest 39% of atoms held and Si outermost. In rev-vdW-DF2 it had the lowest surface energy of 18 endings of 3 low-index faces that aren't polar, each in its smallest cell, at chemical potentials midway between those of the film's equilibria with its two neighbouring solids. In rev-vdW-DF2's tests of this slab with Cl, CO and an adatom, a finer k-mesh than the energies' moved an energy of adsorption by up to 0.01 eV (0.7%), a wider cell (where the site was the same) by 0.010 eV (0.5%), and more held layers by 0.11 eV (5.8%), where the percentages are of those energies' mean size.", "method": "Plane-wave PAW DFT in our DFT code. rev-vdW-DF2 made the structures and vibrations, from starts that learned potentials proposed, and r²SCAN+rVV10, optB88-vdW and RPBE are single points on those structures. optB88-vdW is close kin to rev-vdW-DF2, so their agreement shows little, and RPBE has no dispersion, so it binds large fragments too weakly. A star marks what is adsorbed. Each fragment is alone in its cell on a clean face, where a film that grows is crowded and rough. Energies are electronic, with no zero-point energy unless they say so. The slab is Mo30Si24, with its lowest 21 atoms held, in a cell of 1.01 nm² by 22.5 Å, with a dipole correction. Its k-mesh is 2×2 shifted for structures and 3×3 for energies, which are extrapolated from a Gaussian smearing of 0.2 eV. Each energy had a search for lower electronic states. rev-vdW-DF2's also tested for a magnet, and the other methods have spin only where it found one. Wavenumbers are with the slab held still, so by the reduced mass the stretch of a bond to one of its atoms is too low, by up to about half where that atom is much the lighter. Reactants and products are each at their lowest found, and apart, from runs that aren't among those timed here. Atoms count as bonded within 1.22 times the sum of their covalent radii plus 0.1 Å, and hollows of different stacking aren't told apart.", "search": "The learned potential PET-MAD began 18 scans and 40 guesses with the bonds half made, and refined the lowest, which it also tried at 24 other places. Another learned potential climbed from 32 copies of the lowest tops. DFT tried 4 of the lowest paths, and a lower one may exist. Moves between sites and conformers are taken to be faster than the step. One calculator jumped between all these structures, which is the likely cause of any warning on its trajectory's energy.", "known_errors": ["Against 15 barriers of small molecules on Ru, Rh, Ir and NiAl, derived from measurements (three are those of functionals that match molecular beams, one of them RPBE), the mean absolute error was 0.41 eV (46% of the mean size) in rev-vdW-DF2, 0.50 (55%) in r²SCAN+rVV10, 0.35 (39%) in optB88-vdW and 0.16 (18%) in RPBE. On average rev-vdW-DF2 put the 7 from the gas 0.56 eV (77%) too low, the 5 splittings on the surface 0.29 eV (31%) too low and the 3 recombinations 0.28 eV (22%) too high. In rev-vdW-DF2, 29 differences between them of over 0.2 eV (0.87 on average) were 58% off, and 86% had the right sign. So rev-vdW-DF2 missed our pass mark (0.2 eV and 25%, with differences under 50% off and 85% right in sign). RPBE met it. Trends between faces are barely tested. No measured case had a halogen, a precursor or a large ligand, or was on Mo or a silicide.", "A random 162 steps were searched again on PET-MAD alone, about three times as hard and from another seed. In rev-vdW-DF2 its top was over 0.1 eV lower (about 14% of a typical barrier) in 24, and that much higher in 11. Only 10 of the lower ones were converged saddles that lead to the products, and those were at most 0.5 eV lower.", "As a test of the program alone, VASP made r²SCAN+rVV10 single points on the same structures for 1099 steps of smaller fragments without spin. Its barriers differed from our DFT code's by a mean 0.004 eV (0.6% of their mean size), and by at most 0.03."], "outcome": "The top is a saddle that was converged on DFT's forces, with a negative curvature along its mode. DFT relaxations from its two sides gave the structures before and after it. Those could stop at 0.05 eV/Å, so either may be a shelf and no true minimum.", "top_above_the_reactants_eV": {"rev-vdW-DF2": 1.55, "r²SCAN+rVV10": 1.64, "optB88-vdW": 1.62, "RPBE": 1.59, "range": "0.09 eV, 6% of their mean size (0.09 eV without RPBE)"}, "reaction_energy_eV": {"rev-vdW-DF2": 0.27, "r²SCAN+rVV10": 0.24, "optB88-vdW": 0.33, "RPBE": 0.34, "range": "0.10 eV, 34% of their mean size (0.09 eV without RPBE)", "signs": "agree"}, "rates": {"about": "By transition-state theory, at kT/h over the highest in free energy of the top and the two sides, with no tunnelling, diffusion or count of equivalent paths. Where two fragments meet, a constant is per site, and is to be multiplied by both coverages. The adsorbate's atoms vibrate harmonically on a rigid slab, with imaginary modes and those under 50 cm⁻¹ raised to that, which understates the entropy of what is loosely bound.", "°C": [200, 300, 400], "forward": {"rev-vdW-DF2_zero_point_change_to_the_top_eV": -0.05, "rev-vdW-DF2_prefactor_over_the_top_at_300_°C_per_s": "1.9e+12", "log10_rate_constant_per_s": {"rev-vdW-DF2": [-3.7, -0.9, 1.1], "r²SCAN+rVV10": [-4.6, -1.7, 0.4], "optB88-vdW": [-4.4, -1.5, 0.6], "RPBE": [-4.2, -1.3, 0.8], "range": [0.9, 0.8, 0.7], "range_without_RPBE": [0.9, 0.8, 0.7]}}, "backward": {"rev-vdW-DF2_zero_point_change_to_the_top_eV": -0.03, "rev-vdW-DF2_prefactor_over_the_top_at_300_°C_per_s": "8.8e+12", "log10_rate_constant_per_s": {"rev-vdW-DF2": [-0.5, 1.9, 3.6], "r²SCAN+rVV10": [-1.7, 0.9, 2.7], "optB88-vdW": [-0.5, 1.8, 3.5], "RPBE": [-0.2, 2.2, 3.8], "range": [1.5, 1.3, 1.1], "range_without_RPBE": [1.2, 1.0, 0.9]}}}, "in_rev-vdW-DF2": {"apart": {"SiICH3*": "Si to 2 Mo", "CH3*": "C to 2 Mo; H to 1 Mo", "SiI*": "Si to 2 Mo and 1 Si"}, "along_the_path": {"before": {"eV_against_the_top_on_the_structures_mesh": -1.44, "parting_C1–Si5_Å": 1.9, "bonded": "Si to 2 Mo"}, "top": {"eV_against_the_top_on_the_structures_mesh": 0.0, "parting_C1–Si5_Å": 2.27, "bonded": "C to 1 Si; Si to 2 Mo and 1 Si"}, "after": {"eV_against_the_top_on_the_structures_mesh": -0.61, "parting_C1–Si5_Å": 3.49, "bonded": "C to 1 Si; Si to 2 Mo and 1 Si"}}, "at_the_top": {"bonds_to_the_slab_Å": {"C1–Si(s)": [2.11], "Si5–Mo(s)": [2.42, 2.42], "Si5–Si(s)": [2.71]}, "own_bonds_Å": {"C1–H2": 1.1, "C1–H3": 1.12, "C1–H4": 1.1, "C1–Si5": 2.27, "Si5–I6": 2.51}, "bader_charge_e": -0.5, "bader_charges_e": {"C1": -0.73, "H2": 0.04, "H3": 0.01, "H4": 0.04, "Si5": 0.59, "I6": -0.45}, "work_function_eV": {"clean": 4.92, "with_it": 4.83}, "d_band_centre_of_the_bonded_atoms_when_clean_eV": -0.32, "largest_move_of_a_slab_atom_Å": 0.24, "wavenumbers_cm-1": "272i 25 33 98 156 164 220 265 329 437 594 674 1225 1314 1378 2716 2938 3020", "structure_Å": "C1 0.00 0.00 1.44; H2 1.06 0.25 1.61; H3 -0.50 0.49 2.32; H4 -0.19 -1.07 1.62; Si5 -1.63 1.51 1.00; I6 -2.41 2.24 3.27; Si(s) -0.06 0.06 -0.66; Mo(s) -0.90 2.80 -0.92; Mo(s) -2.85 0.69 -0.92"}}, "run_times": ["a search for a fragment's poses with the learned potential PET-MAD (60 atoms): 267 s on 16 vCPUs (AMD EPYC).", "a search for a step's saddles with the learned potential PET-MAD (60 atoms): 683 s on 16 vCPUs (AMD EPYC).", "rev-vdW-DF2 search for a saddle and its ends in our DFT code, with the learned potential PET-MAD choosing the steps, 2 runs (60 atoms): 381 to 642 s each on 16 vCPUs (AMD EPYC).", "rev-vdW-DF2 relaxation of a slab in our DFT code (54 atoms): 20 s on 16 vCPUs (AMD EPYC).", "rev-vdW-DF2 single point on a slab in our DFT code, with a search for lower electronic states, 3 runs (54 to 60 atoms): 14 to 160 s each on 16 vCPUs (AMD EPYC, Intel Xeon).", "r²SCAN+rVV10 single point on a slab in our DFT code, with a search for lower electronic states, 2 runs (54 to 60 atoms): 100 to 105 s each on 16 vCPUs (AMD EPYC, Intel Xeon).", "optB88-vdW single point on a slab in our DFT code, with a search for lower electronic states, 2 runs (54 to 60 atoms): 19 to 56 s each on 16 vCPUs (AMD EPYC, Intel Xeon).", "RPBE single point on a slab in our DFT code, with a search for lower electronic states, 2 runs (54 to 60 atoms): 16 to 30 s each on 16 vCPUs (AMD EPYC).", "searches for saddles and their ends with a learned potential, and not DFT (60 atoms): 25 s on one shared H100.", "rev-vdW-DF2 force constants of an adsorbate by finite differences in our DFT code (60 atoms): 299 s on 16 vCPUs (AMD EPYC)."]}